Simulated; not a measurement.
{"fragment": "C2H5", "formula": "C2H5", "covered_by": "chd*, 3 in the cell, or 1.9 a nm²", "abbreviations": {"chd": "1,3-cyclohexadiene, C6H8"}, "face": "Ru(0001)", "about": "Part of a network of reactions for the thermal atomic layer deposition of Ru on itself. The slab was cut from the crystal at rev-vdW-DF2's lattice (a = 2.711, c = 4.276 Å), and is 6.4 Å thick, with its lowest 50% of atoms held. In rev-vdW-DF2's tests of this slab with Cl, CO and an adatom, a finer k-mesh than the energies' moved an energy of adsorption by up to 0.01 eV (0.5%), a wider cell (where the site was the same) by 0.01 eV (0.6%), and more held layers by 0.07 eV (3.3%), where the percentages are of those energies' mean size.", "method": "Plane-wave PAW DFT in our DFT code. rev-vdW-DF2 made the structures and vibrations, from starts that learned potentials proposed, and r²SCAN+rVV10, optB88-vdW and RPBE are single points on those structures. optB88-vdW is close kin to rev-vdW-DF2, so their agreement shows little. RPBE has no dispersion, so it binds large fragments too weakly, to the slab and to each other. A star marks what is adsorbed. Energies are electronic, with no zero-point energy unless they say so. PET-MAD ran with D3 dispersion. The slab is Ru100, with its lowest 50 atoms held, in a cell of 1.59 nm² by 22.5 Å, with a dipole correction. Its k-mesh is 2×2 shifted for structures and 3×3 shifted for energies, which are extrapolated from a Gaussian smearing of 0.2 eV. Each energy had a search for lower electronic states. rev-vdW-DF2's also tested for a magnet, and the other methods have spin only where it found one. In a bond or a structure the slab's atoms are marked (s) and the layer's (l), and z is from the slab's highest atom under the layer alone. Atoms count as bonded within 1.22 times the sum of their covalent radii plus 0.1 Å, and hollows of different stacking aren't told apart. Wavenumbers are with the slab held still, so by the reduced mass the stretch of a bond to one of its atoms is too low, by up to about half where that atom is much the lighter. The layer is held still too, so the stretch of a heavy atom's bond to one of its light atoms can be several times too low. The layer's copies are spectators, and whatever the equation names is added to them. Every structure has that same count, which stay whole on the slab but are arranged anew, and its energy is taken against the layer alone, as its own search arranged it, which needn't be the lowest way. What is added can squeeze the spectators into the rest of a small cell, which can cost more than on a wide face at this coverage. Only a metal atom that is added, bare or in a complex, may bond to spectators, and not if one of its ligands is their like. Any other bond to one counts as another species, and so as another step. Whether such a layer would form, or last at a process's temperature, isn't tested here.", "the_layer_alone_in_rev-vdW-DF2": {"copies_by_their_bonds": {"C to 1 Ru (×3); C to 2 Ru; H to 1 Ru": 3}}, "known_errors": ["Against 9 binding energies of H, O and small molecules on Ru, Rh and Ir, derived from measurements, the mean absolute error was 0.33 eV (29% of the mean size) in rev-vdW-DF2, 0.49 (43%) in r²SCAN+rVV10, 0.33 (29%) in optB88-vdW and 0.29 (25%) in RPBE. In rev-vdW-DF2, all of them were too strong. RPBE's error is mostly that of NH₃ and two alkanes, which it binds too weakly or not at all. In rev-vdW-DF2, 7 differences between them of over 0.2 eV (0.61 on average) were 25% off, and 100% had the right sign. So rev-vdW-DF2 missed our pass mark (0.2 eV and 25%, with differences under 50% off and 85% right in sign). Trends between faces are barely tested. No measured case had a halogen, a precursor or a large ligand, or was on Mo or a compound.", "That check is of clean faces. Among spectators only two values were checked, water's binding among O on Ru and CO's barrier to burning among O on Rh (with 0.44 of a layer, against the measured 0.5), and the mean absolute error was 0.18 eV (20% of the mean size) in rev-vdW-DF2, 0.33 (37%) in r²SCAN+rVV10, 0.18 (21%) in optB88-vdW and 0.27 (30%) in RPBE. These are too few for a pass.", "A lower arrangement may exist. A fragment that is no step's reactant has seldom had such a start.", "Of 161 random states and tops on covered faces, a search twice as long from another seed found one lower by over 0.1 eV for 29 (18%), by 1.12 eV at most, and only a higher one for 25. It found one for 1 of the 2 that had none.", "In 14 random cases with no spin in the narrower cells, VASP's r²SCAN+rVV10 gave the saddles' heights over their two ends within 0.008 eV of this program's on average (1.0% of their mean size), and 0.04 eV at worst."], "search": "The learned potential PET-MAD relaxed 73 starts, and then 32 changes to the lowest. Some were set aside, as a spectator broke up (9 starts); it bonded to a spectator (4 starts); it broke up (2 starts). Another learned potential relaxed the lowest again. DFT relaxed 4 of the proposed structures.", "reaction": "2 CH4(g) → C2H5* + 1.5 H2(g)", "its_energy_eV": {"covered": {"rev-vdW-DF2": 0.93, "r²SCAN+rVV10": 0.97, "optB88-vdW": 0.94, "RPBE": 1.96, "range": "1.03 eV, 86% of their mean size (0.04 eV without RPBE)", "signs": "agree"}, "clean": {"rev-vdW-DF2": 0.74, "r²SCAN+rVV10": 0.72, "optB88-vdW": 0.82, "RPBE": 1.64}}, "rise_from_the_clean_face_eV": {"rev-vdW-DF2": 0.19, "r²SCAN+rVV10": 0.25, "optB88-vdW": 0.12, "RPBE": 0.32, "range": "0.20 eV, 91% of their mean size (0.13 eV without RPBE)", "signs": "agree"}, "in_rev-vdW-DF2": {"bonded": "C to 2 Ru; H to 1 Ru", "bonded_on_the_clean_face": "C to 3 Ru; H to 1 Ru (×2)", "bonds_to_the_slab_Å": {"C1–Ru(s)": [2.17, 2.44], "H3–Ru(s)": [1.94]}, "own_bonds_Å": {"C1–H2": 1.11, "C1–H3": 1.16, "C1–C4": 1.53, "C4–H5": 1.11, "C4–H6": 1.11, "C4–H7": 1.1}, "bader_charge_e": -0.3, "bader_charges_e": {"C1": -0.24, "H2": -0.0, "H3": -0.06, "C4": 0.03, "H5": -0.02, "H6": -0.02, "H7": 0.0}, "work_function_eV": {"the_layer_alone": 3.68, "with_it": 3.64}, "wavenumbers_cm-1": "64 118 205 213 238 389 556 881 955 969 1142 1212 1344 1376 1404 1419 2311 2834 2891 2905 2988", "to_the_nearest_spectators_Å": ["H6–H(l) 2.45", "H3–H(l) 2.59", "H7–H(l) 3.31"], "structure_Å": "C1 0.00 0.00 1.80; H2 -0.29 -0.95 2.28; H3 1.16 -0.10 1.78; C4 -0.29 1.18 2.73; H5 0.24 1.08 3.70; H6 0.04 2.15 2.29; H7 -1.36 1.28 2.92; Ru(s) -1.13 0.04 -0.06; Ru(s) 1.51 0.05 -0.12; H(l) 2.15 3.37 2.22; H(l) 2.91 -2.01 1.73; H(l) -4.57 0.48 2.83"}, "notes": ["Some of the clean face's values are from a cell of another width."], "run_times": ["a search for a fragment's layers with the learned potential PET-MAD (226 atoms): 4,389 s on 16 vCPUs (AMD EPYC).", "anneals by molecular dynamics, and relaxations with a learned potential, and not DFT (142 atoms): 111 s on one shared H100.", "relaxations with a learned potential, and not DFT, 2 runs (142 to 149 atoms): 1 to 2 s each on one shared H100.", "rev-vdW-DF2 relaxation of a slab in our DFT code, 8 runs (142 to 149 atoms): 220 to 885 s each on 16 vCPUs (AMD EPYC, Intel Xeon).", "rev-vdW-DF2 single point on a slab in our DFT code, with a search for lower electronic states, 4 runs (142 to 149 atoms): 122 to 1,234 s each on 16 vCPUs (AMD EPYC, Intel Xeon).", "a search for a fragment's poses with the learned potential PET-MAD (107 atoms): 191 s on 16 vCPUs (AMD EPYC).", "a search for a fragment's poses among spectators with the learned potential PET-MAD (149 atoms): 413 s on 16 vCPUs (AMD EPYC).", "r²SCAN+rVV10 single point on a slab in our DFT code, with a search for lower electronic states, 2 runs (142 to 149 atoms): 319 to 384 s each on 16 vCPUs (AMD EPYC).", "optB88-vdW single point on a slab in our DFT code, with a search for lower electronic states, 2 runs (142 to 149 atoms): 143 to 212 s each on 16 vCPUs (Intel Xeon).", "RPBE single point on a slab in our DFT code, with a search for lower electronic states, 2 runs (142 to 149 atoms): 133 to 170 s each on 16 vCPUs (Intel Xeon).", "rev-vdW-DF2 force constants of an adsorbate by finite differences in our DFT code, 2 runs (149 atoms): 853 to 1,699 s each on 16 vCPUs (Intel Xeon)."]}